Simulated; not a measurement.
{"formula": "NiMnF6", "space_group": "R-3", "property": "surface energy and band edges", "of": {"face": "(0 0 0 1)", "termination": "half a plane of Ni, with 3 F at 1.15 Å beneath it as cut"}, "method": {"name": "r²SCAN+U (U = 2.4 eV on Ni and 1.7 eV on Mn) on a slab, with HSE06 for the band edges that are marked so", "program": "dft", "known_error": "Magnets with a gap are untested, and on ten faces of other crystals ionisation energies were on average 0.8 eV too low in r²SCAN and 0.4 eV off in HSE06, and up to 1.7 and 1.1 too low. No slab in those tests had a U."}, "notes": ["The slab was started in the crystal's magnetic order, and no other was tried at the face.", "The band edges are the crystal's own, and leave out the face's states in the gap.", "The moments are sizes, for each element's outermost atoms, however deep those lie. Each is within a sphere whose radius is about 0.4 of its atom's shortest bond, so a change in that bond at the face changes the value by that alone.", "The cut leaves half of one plane on each side, and a face that ends in a whole plane can have very different values.", "The cut breaks 14.4 Ni–F (1.99 Å) bonds per nm², for the two new faces together.", "With a U, the d or f electrons at a face may have several states, and no other was sought.", "The slab is bare and stoichiometric. A learned potential (PET-OMat) chose its cut and starting positions, from which r²SCAN+U relaxed it, with its middle held. A reconstruction may have been missed.", "The remaining notes are on the crystal's structure and ground state.", "In our tests on five chlorides and bromides, the gap in r²SCAN with a U was up to 1.5 eV too narrow. We have tested no fluoride, whose gap may be several eV too narrow.", "r²SCAN+U can choose the wrong magnetic order, or give one to a crystal that really has none."], "caution": "Some of these results are doubtful; see the notes after them.", "values": {"surface_energy_J_per_m2": 0.61, "ionisation_energy_eV": 10.45, "electron_affinity_eV": 7.74, "ionisation_energy_hse06_eV": 11.1, "electron_affinity_hse06_eV": 7.43, "gap_at_face_eV": 2.07, "filled_surface_states_above_valence_top_eV": 0.64, "tensile_surface_stress_averaged_over_directions_N_per_m": -0.8, "outer_atoms_move_out_from_slab_middle_A": {"Ni": -2.12}, "moment_within_spheres_of_topmost_atoms_μB": {"Ni": 1.73, "Mn": 2.38}, "their_moment_within_spheres_in_the_crystal_μB": {"Ni": 1.74, "Mn": 2.56}}, "structure": {"cell": {"a": 4.906, "c": 13.204}, "sites": [["Ni", "3a", 0, 0, 0], ["Mn", "3b", 0, 0, 0.5], ["F", "18f", 0.0184, 0.3796, 0.2461]], "relaxed_in": "r²SCAN+U (U = 2.4 eV on Ni and 1.7 eV on Mn)", "starting_structure": "a calculated one from the Materials Cloud three-dimensional crystals database, as copied in the data set Massive Atomic Diversity", "slab": {"atoms": 80, "thickness_A": 22.0, "surface_cell": {"a": 4.91, "b": 8.5, "gamma": 90.0}}}, "ground_state": {"method": "r²SCAN+U", "program": "dft", "energy_above_hull_meV_per_atom": 0, "magnetic_order": "ferromagnetic"}, "notes_on_the_results": {"notes": ["Relaxing forms new Ni–F bonds of 2.00 Å in place of severed ones.", "It moves Ni atoms by up to 2.1 Å, so the values are of a face that has rearranged, and may no longer end as it was cut."]}, "run_times": {"this_property": ["The learned potential PET-OMat, first guess at the structure, which DFT may not use (8 atoms): 9 s on 4 vCPUs (Intel Xeon).", "The learned potential PET-OMat, screening and relaxations of candidate slabs, 3 runs (at most 96 atoms): from 96 s (1 face) to 7.1 min (14 faces) on 16 vCPUs (AMD EPYC), summing to 11 min.", "r²SCAN+U relaxation in a fixed cell, 5 runs (spin-polarised, cell with vacuum): from 24 s (24 atoms, 16 k-points, 5 steps) to 77 s (80 atoms, 8 k-points, 3 steps) on 16 vCPUs (AMD EPYC), summing to 4.5 min.", "r²SCAN+U single point, 8 runs (spin-polarised): from 12 s (24 atoms, 9 k-points, cell with vacuum) to 94 s (80 atoms, 15 k-points, cell with vacuum) on 16 vCPUs (AMD EPYC), summing to 4.8 min.", "r²SCAN+U single point, 2 runs (spin-polarised): 17 s (8 atoms, 140 k-points) and 39 s (16 atoms, 90 k-points) on 4 vCPUs (AMD EPYC).", "r²SCAN+U single point with band energies, 2 runs (spin-polarised, cell with vacuum): 1.8 min (40 atoms, 20 k-points, bands at 38 k-points) and 3.3 min (80 atoms, 15 k-points, bands at 29 k-points) on 16 vCPUs (AMD EPYC).", "r²SCAN+U single point with band energies (8 atoms, 98 k-points, bands at 1 k-point, spin-polarised): 10 s on 4 vCPUs (AMD EPYC).", "HSE06 single point with band energies (8 atoms, 98 k-points, bands at 3 k-points, spin-polarised): 20 s on 16 vCPUs (AMD EPYC).", "HSE06 single point, 2 runs (spin-polarised, cell with vacuum): 9.5 min (24 atoms, 9 k-points) and 39 min (48 atoms, 6 k-points) on 16 vCPUs (AMD EPYC).", "Together these used 20 vCPU-hours.", "These runs were for 3 cuts of its faces together."]}}